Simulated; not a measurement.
{"formula": "Tl2Au4S3", "space_group": "Pmmn", "property": "phonon spectrum", "method": {"name": "harmonic phonons by finite displacements in r²SCAN", "program": "The DFT code for the forces and phonopy 4.13 for the interpolation, with our own scripts for the force constants and sums", "known_error": "In our tests of r²SCAN on insulators without moments, the highest optical frequency at Γ, without any longitudinal shift, was typically 1.3% from the measured one (91 crystals) and the entropy at 298 K 1.2% (62), with nine in ten within about 6 and 4%, but one soft polar mode was 30% too low."}, "notes": ["The force constants are from frozen waves at 8 distinct wavevectors, on a superlattice that is at least 9 Å across.", "The LO–TO splitting is from Born charges and ε∞ found by perturbation theory with r²SCAN.", "On a superlattice under 10 Å across the displacements may be off by 5% or more, since it has few of the long waves on which they rest.", "The sums over the modes are given whether or not the crystal survives to each temperature, and leave out anharmonicity and thermal expansion.", "An instability between the calculated wavevectors could be missed, as could a weak one to a uniform strain.", "The Debye temperature is that of a Debye spectrum with the same mean frequency, and can lie far from the usual one, which rests on the sound waves.", "The dispersion's lines are in the reciprocal axes of the conventional cell, and run from Γ up to the wave that doubles the primitive cell. A point with * is interpolated, which is least sure for the lowest branches, and can make a real mode imaginary. At ζ = 0 the longitudinal modes have their shift for that direction. On a superlattice under 10 Å across, a low mode with * can be off by half or more, as one was in our test of HfVGe.", "Wavevectors q are in the reciprocal axes of the conventional cell.", "The vibrations are calculated without spin–orbit coupling, which can shift them with such heavy atoms.", "The remaining notes are on the crystal's structure and ground state.", "The gap in r²SCAN is typically 20 to 30% too narrow, by our tests.", "With spin–orbit coupling a gap in r²SCAN is usually too narrow, so it needn't be nearer the real one than the gap without."], "caution": "The crystal's structure or ground state is in some doubt; see the notes after the results.", "values": {"has_imaginary_modes": false, "highest_frequency_cm-1": 364, "optical_frequencies_at_gamma_cm-1": [15, 15, 18, 28, 29, 29, 31, 32, 35, 37, 38, 42, 46, 51, 58, 59, 61, 63, 65, 65, 65, 65, 66, 68, 70, 75, 78, 82, 86, 87, 92, 109, 110, 163, 166, 259, 260, 291, 292, 306, 306, 308, 311, 325, 326, 334, 334, 334, 335, 361, 364], "frequencies_at_zone_boundary_cm-1": {"q = (0, 1/2, 0)": [11, 11, 16, 16, 16, 16, 24, 24, 28, 28, 35, 35, 37, 37, 49, 49, 58, 58, 58, 58, 64, 64, 65, 65, 66, 66, 69, 69, 77, 77, 84, 84, 90, 90, 109, 109, 165, 165, 259, 259, 293, 293, 306, 306, 310, 310, 326, 326, 334, 334, 335, 335, 364, 364], "q = (0, 0, 1/2)": [14, 20, 26, 27, 34, 34, 35, 36, 39, 39, 41, 41, 42, 42, 45, 49, 52, 53, 55, 57, 60, 61, 64, 64, 64, 64, 69, 75, 78, 78, 81, 82, 82, 91, 109, 109, 148, 149, 259, 260, 291, 292, 308, 308, 316, 317, 328, 330, 333, 333, 334, 335, 362, 363], "q = (0, 1/2, 1/2)": [17, 17, 31, 31, 31, 31, 34, 34, 37, 37, 41, 41, 46, 46, 46, 46, 53, 53, 57, 57, 60, 60, 64, 64, 65, 65, 73, 73, 77, 77, 82, 82, 87, 87, 109, 109, 148, 148, 260, 260, 291, 291, 308, 308, 316, 316, 329, 329, 333, 333, 335, 335, 363, 363], "q = (1/2, 0, 0)": [18, 18, 18, 18, 30, 30, 35, 35, 38, 38, 39, 39, 42, 42, 44, 44, 49, 49, 53, 53, 60, 60, 63, 63, 68, 68, 76, 76, 76, 76, 81, 81, 86, 86, 88, 88, 172, 172, 276, 276, 276, 276, 307, 307, 316, 316, 317, 317, 335, 335, 337, 337, 363, 363], "q = (1/2, 1/2, 0)": [19, 19, 23, 23, 28, 28, 30, 30, 38, 38, 41, 41, 43, 43, 45, 45, 48, 48, 53, 53, 60, 60, 62, 62, 69, 69, 76, 76, 76, 76, 81, 81, 86, 86, 87, 87, 172, 172, 276, 276, 276, 276, 307, 307, 316, 316, 317, 317, 335, 335, 337, 337, 363, 363], "q = (1/2, 1/2, 1/2)": [24, 24, 30, 30, 30, 30, 35, 35, 38, 38, 42, 42, 44, 44, 46, 46, 53, 53, 56, 56, 61, 61, 66, 66, 66, 66, 72, 72, 75, 75, 84, 84, 84, 84, 86, 86, 151, 151, 275, 275, 276, 276, 310, 310, 318, 318, 319, 319, 336, 336, 336, 336, 362, 362], "q = (1/2, 0, 1/2)": [26, 26, 27, 27, 33, 33, 35, 35, 38, 38, 41, 41, 43, 43, 47, 47, 53, 53, 56, 56, 62, 62, 64, 64, 66, 66, 73, 73, 75, 75, 84, 84, 85, 85, 86, 86, 151, 151, 275, 275, 277, 277, 310, 310, 318, 318, 320, 320, 336, 336, 336, 336, 362, 362]}, "dispersion_cm-1": {"(ζ, 0, 0)": {"ζ = 0": [0, 0, 0, 15, 18, 19, 28, 29, 29, 31, 32, 37, 38, 38, 42, 46, 51, 59, 59, 61, 63, 65, 65, 65, 65, 66, 69, 70, 76, 78, 82, 86, 87, 92, 109, 110, 163, 172, 259, 260, 291, 292, 306, 306, 309, 311, 325, 326, 334, 335, 335, 339, 361, 364], "ζ = 1/4*": [10, 10, 21, 23, 25, 26, 28, 30, 32, 32, 33, 39, 40, 41, 42, 44, 51, 53, 56, 58, 59, 61, 64, 66, 66, 69, 70, 71, 78, 80, 80, 84, 86, 89, 100, 100, 167, 173, 264, 265, 287, 287, 307, 308, 309, 312, 322, 324, 334, 335, 336, 339, 362, 364], "ζ = 1/2": [18, 18, 18, 18, 30, 30, 35, 35, 38, 38, 39, 39, 42, 42, 44, 44, 49, 49, 53, 53, 60, 60, 63, 63, 68, 68, 76, 76, 76, 76, 81, 81, 86, 86, 88, 88, 172, 172, 276, 276, 276, 276, 307, 307, 316, 316, 317, 317, 335, 335, 337, 337, 363, 363]}, "(0, ζ, 0)": {"ζ = 0": [0, 0, 0, 15, 15, 18, 28, 29, 29, 31, 32, 35, 37, 38, 46, 51, 58, 58, 59, 61, 63, 65, 65, 65, 65, 66, 69, 70, 75, 78, 82, 86, 87, 92, 109, 110, 163, 166, 259, 260, 292, 294, 306, 306, 309, 311, 326, 326, 334, 334, 335, 335, 364, 364], "ζ = 1/4*": [6, 8, 12, 14, 15, 18, 23, 28, 30, 33, 33, 33, 36, 38, 46, 54, 54, 58, 59, 62, 63, 64, 64, 65, 65, 67, 68, 69, 76, 78, 83, 86, 88, 92, 109, 109, 164, 165, 259, 259, 292, 293, 306, 306, 309, 311, 326, 326, 334, 334, 335, 335, 364, 364], "ζ = 1/2": [11, 11, 16, 16, 16, 16, 24, 24, 28, 28, 35, 35, 37, 37, 49, 49, 58, 58, 58, 58, 64, 64, 65, 65, 66, 66, 69, 69, 77, 77, 84, 84, 90, 90, 109, 109, 165, 165, 259, 259, 293, 293, 306, 306, 310, 310, 326, 326, 334, 334, 335, 335, 364, 364]}, "(0, 0, ζ)": {"ζ = 0": [0, 0, 0, 15, 15, 18, 28, 29, 29, 31, 32, 35, 38, 42, 43, 46, 56, 58, 59, 61, 63, 65, 65, 65, 65, 66, 69, 70, 75, 78, 83, 86, 87, 93, 109, 110, 163, 166, 259, 260, 291, 292, 306, 306, 311, 318, 325, 332, 334, 334, 335, 335, 361, 364], "ζ = 1/4*": [6, 17, 20, 24, 25, 26, 29, 32, 33, 34, 35, 39, 39, 43, 47, 49, 53, 55, 56, 56, 58, 59, 61, 65, 70, 70, 72, 73, 77, 77, 80, 82, 88, 93, 109, 109, 156, 158, 260, 260, 289, 291, 307, 309, 314, 317, 327, 331, 333, 333, 335, 335, 362, 364], "ζ = 1/2": [14, 20, 26, 27, 34, 34, 35, 36, 39, 39, 41, 41, 42, 42, 45, 49, 52, 53, 55, 57, 60, 61, 64, 64, 64, 64, 69, 75, 78, 78, 81, 82, 82, 91, 109, 109, 148, 149, 259, 260, 291, 292, 308, 308, 316, 317, 328, 330, 333, 333, 334, 335, 362, 363]}}, "density_of_states": {"bin_width_cm-1": 20, "percent_of_modes": [3, 18, 18, 17, 9, 2, 0, 2, 2, 0, 0, 0, 0, 4, 3, 8, 11, 0, 4]}, "mean_frequency_cm-1": 136, "mean_frequency_by_element_cm-1": {"Tl": 42, "Au": 78, "S": 275}, "debye_temperature_of_the_mean_frequency_K": 261, "widest_gap_cm-1": 86, "branch_groups": [{"branches": 36, "range_cm-1": [0, 110], "kinetic_energy_percent": {"Au": 62, "Tl": 33}}, {"branches": 2, "range_cm-1": [148, 173], "kinetic_energy_percent": {"S": 92}}, {"branches": 4, "range_cm-1": [259, 294], "kinetic_energy_percent": {"S": 87, "Au": 13}}, {"branches": 10, "range_cm-1": [306, 339], "kinetic_energy_percent": {"S": 91}}, {"branches": 2, "range_cm-1": [361, 364], "kinetic_energy_percent": {"S": 91}}], "zero_point_energy_meV_per_atom": 25.3, "vibrational_free_energy_meV_per_atom": {"50 K": 22, "100 K": 13, "200 K": -20, "298 K": -63, "600 K": -239, "1000 K": -531}, "vibrational_entropy_J_per_K_mol_atoms": {"50 K": 12.8, "100 K": 23.7, "200 K": 37.7, "298 K": 46.8, "600 K": 63.7, "1000 K": 76.3}, "isochoric_heat_capacity_J_per_K_mol_atoms": {"50 K": 13.7, "100 K": 18.0, "200 K": 22.1, "298 K": 23.5, "600 K": 24.6, "1000 K": 24.8}, "isochoric_specific_heat_at_298_K_J_per_g_K": 0.164, "mean_on_site_force_constant_N_per_m": {"Tl": 28, "Au": 122, "S": 159}, "rms_displacement_along_one_axis_at_298_K_Å": {"Tl": 0.202, "Au": 0.141, "S": 0.156}, "rms_displacement_along_one_axis_at_0_K_Å": {"Tl": 0.05, "Au": 0.04, "S": 0.055}, "rms_displacement_by_axis_at_298_K_Å": {"Tl": {"a": 0.182, "b": 0.196, "c": 0.226}, "Au": {"a": 0.145, "b": 0.141, "c": 0.136}, "S": {"a": 0.177, "b": 0.144, "c": 0.143}}}, "structure": {"origin_choice": 2, "cell": {"a": 7.574, "b": 12.181, "c": 4.804}, "sites": [["Tl", "4f", 0.5257, 0.25, 0.2615], ["Au", "4c", 0, 0, 0], ["Au", "4e", 0.25, 0.0918, 0.5551], ["S", "2a", 0.25, 0.25, 0.8245], ["S", "4e", 0.25, 0.5568, 0.2487]], "relaxed_in": "r²SCAN", "starting_structure": "a measured one from the Crystallography Open Database"}, "ground_state": {"method": "r²SCAN", "program": "dft", "energy_above_hull_meV_per_atom": 0, "magnetic_order": "none"}, "notes_on_the_results": {"notes": ["The optical frequencies at Γ are without the shift of the longitudinal modes, which takes none above the highest.", "The zone's boundary is listed only where a wave doubles the cell. The softest mode there has 47% of its kinetic energy on Tl and 46% on Au, and moves the atoms mostly along a.", "The remaining notes are on the crystal's structure and ground state.", "Its volume ends 6% larger than in the measured structure from which it began, which is beyond the usual error."]}, "run_times": {"this_property": ["r²SCAN single point (18 atoms, 64 k-points): 27 s on 4 vCPUs (AMD EPYC).", "r²SCAN single point, 76 runs: from 10 s (18 atoms, 64 k-points) to 73 s (36 atoms, 32 k-points) on 16 vCPUs (AMD EPYC), summing to 57 min.", "r²SCAN DFPT permittivity and Born charges with their ground state (18 atoms, 60 k-points, further k-points of its own for the field's response): 84 s on 16 vCPUs (AMD EPYC).", "phonopy, phonon spectrum and thermal properties from given force constants (18 atoms): 2 s on 4 vCPUs (AMD EPYC).", "phonopy, phonon density of states from given force constants (18 atoms): 2 s on 4 vCPUs (AMD EPYC).", "phonopy, phonon dispersion from given force constants (18 atoms): 2 s on 4 vCPUs (AMD EPYC).", "Together these used 16 vCPU-hours."]}}